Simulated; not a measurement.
{"formula": "C16H14N4O6", "space_group": "P2_1/c", "property": "point defect", "of": {"defect": "H vacancy", "site": ["H", "4e", 0.2936, 0.1447, 0.9926]}, "method": {"name": "HSE06 supercell at one k-point, with the atoms held where r²SCAN+rVV10 left them after a search in PBEsol, and corrected for its size", "program": "VASP 6.6.1, with our DFT code for the band gap and the permittivities, and pydefect 0.10.1 for the correction"}, "caution": "Some of these results are doubtful; see the notes after them.", "structure": {"cell": {"a": 13.279, "b": 5.354, "c": 10.895, "beta": 110.24}, "sites": [["C", "4e", 0.0016, 0.114, 0.0776], ["C", "4e", 0.0761, 0.064, 0.0072], ["C", "4e", 0.2057, 0.6133, 0.2076], ["C", "4e", 0.2301, 0.5391, 0.8464], ["C", "4e", 0.3065, 0.6453, 0.1997], ["C", "4e", 0.3325, -0.0003, 0.3435], ["C", "4e", 0.3706, 0.6615, 0.7691], ["C", "4e", 0.4042, 0.2065, 0.4159], ["H", "4e", 0.0932, 0.7458, 0.291], ["H", "4e", 0.1516, 0.0361, 0.6594], ["H", "4e", 0.192, 0.0773, 0.3993], ["H", "4e", 0.2936, 0.1447, 0.9926], ["H", "4e", 0.3353, 0.5176, 0.1422], ["H", "4e", 0.4184, -0.0058, 0.0321], ["H", "4e", 0.4506, 0.634, 0.7665], ["O", "4e", 0.0064, 0.2535, 0.172], ["O", "4e", 0.1674, 0.1425, 0.0192], ["O", "4e", 0.4932, 0.2303, 0.4037], ["N", "4e", 0.171, 0.7299, 0.7801], ["N", "4e", 0.3699, 0.1432, 0.9908]], "relaxed_in": "r²SCAN+rVV10", "starting_structure": "a measured one from the Crystallography Open Database"}, "values": {"stable_charges": null, "transition_levels": null}, "ground_state": {"method": "r²SCAN+rVV10", "program": "our DFT code", "energy_above_hull_meV_per_atom": 229, "magnetic_order": "none"}, "notes_on_the_results": {"notes": ["Charges from +3 to −1 were calculated, in a supercell of 160 atoms whose images lie 10.7 Å apart. There, at one mean-value k-point, away from Γ, VASP relaxed seven defect structures with PBEsol, and then, with r²SCAN+rVV10, the best at each charge that the defect held. A relaxation stops, often at its first step in the second functional, once it is predicted to gain under 4 meV more in the first or 8 meV in the second, and that gain is counted. One that runs out of steps may have up to 50 meV left. The size correction (after Kumagai and Oba) uses a static permittivity of 4.0 to 6.3 by axis. Of three sites it is on the one that is lowest at a charge of +1, by 0.25 and 0.34 eV in PBEsol. Its other charges were started only there, and on another site its levels may differ. Of the seven sites that H has, only three were calculated.", "VASP then ran HSE06 on two of the defect's structures and on the perfect cell, with the atoms held. Those are the states that were stable in r²SCAN or might become so, and the hybrid hasn't tested any other charge. The valence-band top is the perfect cell's highest level, moved by r²SCAN's step from its k-point to the true top, and the gap of 2.6 eV is HSE06's by our DFT code.", "Its levels in HSE06 aren't settled, since not every run finished soundly.", "Counting from the valence-band top, the study from r²SCAN+rVV10's energies, in the same gap, has (0/−1) not settled.", "These further numbers aren't settled. HSE06 has only a state at a charge of −1, and so no level.", "The remaining notes are on the crystal's structure and ground state.", "Its volume ends 5% smaller than in the measured structure from which it began. The calculation leaves out thermal and zero-point expansion.", "In our tests on crystals of molecules, so narrow a gap in r²SCAN+rVV10 was typically 25 to 40% narrower than HSE06's, which may itself be too narrow."], "on_the_method": {"known_error": "This sort of defect wasn't checked systematically, but donors' levels deeper than 0.1 eV were 0.3 eV from measured ones on average, and anion vacancies' 0.5 eV."}}, "run_times": {"this_property": ["Our DFT code, r²SCAN single point, 2 runs (80 atoms): 7 s (18 k-points) and 14 s (60 k-points) on 16 vCPUs (AMD EPYC).", "Our DFT code, r²SCAN single point with band energies, 4 runs (80 atoms): from 8 s (18 k-points, bands at 8 k-points) to 24 s (18 k-points, bands at 46 k-points) on 16 vCPUs (AMD EPYC), summing to 59 s.", "Our DFT code, HSE06 single point with band energies (80 atoms, 18 k-points, bands at 3 k-points): 4.7 min on 32 vCPUs (Intel Xeon).", "Our DFT code, r²SCAN DFPT Γ-point phonons, permittivity and Born charges with their ground state (80 atoms, 30 k-points, further k-points of its own for the field's response): 3.8 min on 16 vCPUs (AMD EPYC).", "pydefect, finite-size charge corrections, 21 runs: 2 to 4 s each on 4 vCPUs (AMD EPYC), summing to 69 s.", "Its runs, timed or not, include those on the perfect crystal, and the semilocal search for the defect's structures."]}}